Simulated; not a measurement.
{"formula": "Pm2TeS2", "space_group": "P-3m1", "property": "band gap", "method": {"name": "HSE06, without phonons or spin–orbit coupling, but for the values that name the coupling", "program": "our DFT code", "known_error": "In our tests on six semiconductors with 4f electrons in the core, HSE06's gap was narrower than the measured one, mostly an edge of absorption, by 0.35 eV on average and by up to 0.6."}, "notes": ["Real 4f levels can lie within the gap, and absorb light below it.", "The remaining notes are on the crystal's structure and ground state.", "Pm is calculated as trivalent, with its 4f electrons held in the core, so their moment and levels are left out. Its PAW file is pslibrary's, regenerated with an added f projector that was set by agreement with VASP.", "The ground state's values with spin–orbit coupling are our DFT code's without it, plus the changes that VASP finds in r²SCAN, since our DFT code can't add it with our PAW files that hold 4f electrons in the core."], "values": {"band_gap_eV": 2.36, "gap_type": "indirect", "valence_top_at": "Γ", "conduction_bottom_at": "K", "least_direct_gap_eV": 2.76, "least_direct_gap_at": "Γ", "band_gap_with_spin_orbit_eV": 2.27, "least_direct_gap_with_spin_orbit_eV": 2.65}, "structure": {"cell": {"a": 4.592, "c": 7.71}, "sites": [["Pm", "2d", "1/3", "2/3", 0.2665], ["Te", "1a", 0, 0, 0], ["S", "2d", "1/3", "2/3", 0.6351]], "relaxed_in": "r²SCAN+rVV10", "starting_structure": "a guess, made by putting other elements into another crystal's structure, and relaxing or resizing it with learned potentials"}, "ground_state": {"method": "r²SCAN+rVV10", "program": "our DFT code", "energy_above_hull_meV_per_atom": 4, "band_gap_eV": 1.84, "band_gap_with_spin_orbit_eV": 1.75, "magnetic_order_without_4f_moments": "none"}, "notes_on_the_results": {"notes": ["The gap with spin–orbit coupling is HSE06's, less the 0.09 eV that the coupling takes from the gap in VASP's r²SCAN on this structure. That is only an estimate. The least direct gap with it is estimated in the same way. The coupling can't be added in our DFT code, since our PAW files with 4f electrons in the core are only scalar-relativistic."]}, "run_times": {"this_property": ["Our DFT code, HSE06 single point with band energies (5 atoms, 75 k-points, bands at 3 k-points): 27 s on 16 vCPUs (Intel Xeon)."]}}